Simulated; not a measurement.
{"series": "added H (3/4 for each (1×1) cell), on bare fcc (110) faces of the class: metal", "what_changes": "the material, and with it the slab's cell and thickness", "about": "These values are gathered from the members' own records, and the series may have further members that aren't given here. A pair of members is compared in the methods that have both. The methods disagree on it if two put it in opposite orders, each by more than any stated margin, and it's otherwise too close to tell if one is within that margin. Signs are counted likewise. A percentage is null where the mean size is within the margin. Agreement between methods doesn't show that they're right.", "quantities": [{"quantity": "the mean energy of 1/2 H₂(g) → H(surface), in eV", "methods_and_checks": [{"for": ["bare Al(110), at 6.7 per nm²", "bare Cu(110), at 8.4 per nm²"], "about": "r²SCAN+rVV10, on the lowest structures that a search on learned potentials and DFT's relaxations found. A mean or a change counts from the starting surface. RPBE and rev-vdW-DF2 are single points on the r²SCAN+rVV10 structures and lattice, and of those only rev-vdW-DF2 has dispersion. The cell keeps the untreated lattice, so a modified layer can be strained. Energies have no zero-point, thermal or spin–orbit terms, and none is a barrier. Against measurements, r²SCAN+rVV10 overbound atoms on metals by a mean 12% of their bonds (28% for halogens), where RPBE erred by 5%, and its shifts of levels were off by 38%. Both missed our marks."}, {"for": ["bare Ni(110), at 8.8 per nm²"], "about": "r²SCAN+rVV10, on the lowest structures that a search on learned potentials and DFT's relaxations found. A mean or a change counts from the starting surface. The cell keeps the untreated lattice, so a modified layer can be strained. Energies have no zero-point, thermal or spin–orbit terms, and none is a barrier. Against measurements, r²SCAN+rVV10 overbound atoms on metals by a mean 12% of their bonds (28% for halogens), where RPBE erred by 5%, and its shifts of levels were off by 38%. Both missed our marks."}], "members": [{"member": "bare Al(110), at 6.7 per nm²", "note": "Back bonds broken in the cell: 6. Added atoms that lie beneath a neighbour: 0. Atoms other than H, N, O, S and halogens that lie over 1.2 Å from the starting places that they best match: 1 Al (up to 5.0 Å; 1 lifted by over 1.5 Å, and at most 1.8). New bonds among the surface's own atoms: 2 Al–Al.", "r²SCAN+rVV10": -0.03, "RPBE": 0.09, "rev-vdW-DF2": 0.0}, {"member": "bare Cu(110), at 8.4 per nm²", "note": "The added atoms lie on the surface, and break none of its back bonds.", "r²SCAN+rVV10": -0.3, "RPBE": -0.03, "rev-vdW-DF2": -0.16}, {"member": "bare Ni(110), at 8.8 per nm²", "note": "The added atoms lie on the surface, and break none of its back bonds. Its own record lists a doubt.", "r²SCAN+rVV10": -0.51, "RPBE": -0.23, "rev-vdW-DF2": -0.42}], "agreement": {"margin": 0.03, "RPBE against r²SCAN+rVV10": {"on_each_member's_sign": {"agree": 1, "disagree": 0, "too_close_to_tell": 2}, "on_each_pair's_order": {"agree": 3, "disagree": 0}, "mean_difference": 0.223, "mean_absolute_difference_as_percent_of_the_mean_size": 79.8, "mean_absolute_difference_in_changes_between_members_as_percent_of_their_mean_size": 33.3}, "rev-vdW-DF2 against r²SCAN+rVV10": {"on_each_member's_sign": {"agree": 2, "disagree": 0, "too_close_to_tell": 1}, "on_each_pair's_order": {"agree": 3, "disagree": 0}, "mean_difference": 0.0867, "mean_absolute_difference_as_percent_of_the_mean_size": 31.0, "mean_absolute_difference_in_changes_between_members_as_percent_of_their_mean_size": 22.9}}}, {"quantity": "the change of the work function, in eV", "methods_and_checks": [{"for": ["bare Al(110), at 6.7 per nm²"], "about": "r²SCAN+rVV10, on the lowest structures that a search on learned potentials and DFT's relaxations found. A mean or a change counts from the starting surface. RPBE and rev-vdW-DF2 are single points on the r²SCAN+rVV10 structures and lattice, and of those only rev-vdW-DF2 has dispersion. The cell keeps the untreated lattice, so a modified layer can be strained. Energies have no zero-point, thermal or spin–orbit terms, and none is a barrier. Against measurements, r²SCAN+rVV10 overbound atoms on metals by a mean 12% of their bonds (28% for halogens), where RPBE erred by 5%, and its shifts of levels were off by 38%. Both missed our marks. A rebuilt layer's shift of levels depends on the structure that its search ended in, which all the methods share. In 76 such layers a second search moved it by a mean 22% (0.24 eV) in r²SCAN+rVV10, and by up to 2 eV, with a change of sign. It moved 78 plain overlayers' shifts by a mean 4%, and seven of those by 0.05 to 0.5 eV."}, {"for": ["bare Cu(110), at 8.4 per nm²"], "about": "r²SCAN+rVV10, on the lowest structures that a search on learned potentials and DFT's relaxations found. A mean or a change counts from the starting surface. RPBE and rev-vdW-DF2 are single points on the r²SCAN+rVV10 structures and lattice, and of those only rev-vdW-DF2 has dispersion. The cell keeps the untreated lattice, so a modified layer can be strained. Energies have no zero-point, thermal or spin–orbit terms, and none is a barrier. Against measurements, r²SCAN+rVV10 overbound atoms on metals by a mean 12% of their bonds (28% for halogens), where RPBE erred by 5%, and its shifts of levels were off by 38%. Both missed our marks."}, {"for": ["bare Ni(110), at 8.8 per nm²"], "about": "r²SCAN+rVV10, on the lowest structures that a search on learned potentials and DFT's relaxations found. A mean or a change counts from the starting surface. The cell keeps the untreated lattice, so a modified layer can be strained. Energies have no zero-point, thermal or spin–orbit terms, and none is a barrier. Against measurements, r²SCAN+rVV10 overbound atoms on metals by a mean 12% of their bonds (28% for halogens), where RPBE erred by 5%, and its shifts of levels were off by 38%. Both missed our marks."}], "members": [{"member": "bare Al(110), at 6.7 per nm²", "r²SCAN+rVV10": 0.46, "RPBE": 0.46, "rev-vdW-DF2": 0.44}, {"member": "bare Cu(110), at 8.4 per nm²", "r²SCAN+rVV10": 0.51, "RPBE": 0.5, "rev-vdW-DF2": 0.44}, {"member": "bare Ni(110), at 8.8 per nm²", "note": "Its own record lists a doubt.", "r²SCAN+rVV10": 0.17, "RPBE": 0.12, "rev-vdW-DF2": 0.12}], "agreement": {"margin": 0.03, "RPBE against r²SCAN+rVV10": {"on_each_member's_sign": {"agree": 3, "disagree": 0}, "on_each_pair's_order": {"agree": 3, "disagree": 0}, "mean_difference": -0.02, "mean_absolute_difference_as_percent_of_the_mean_size": 5.3, "mean_absolute_difference_in_changes_between_members_as_percent_of_their_mean_size": 14.7}, "rev-vdW-DF2 against r²SCAN+rVV10": {"on_each_member's_sign": {"agree": 3, "disagree": 0}, "on_each_pair's_order": {"agree": 2, "disagree": 0, "too_close_to_tell": 1}, "mean_difference": -0.0467, "mean_absolute_difference_as_percent_of_the_mean_size": 12.3, "mean_absolute_difference_in_changes_between_members_as_percent_of_their_mean_size": 14.7}}}]}